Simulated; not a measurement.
{"material": "amorphous ErNbO₄ on Si₃Ge", "family": "amorphous insulators on silicon, germanium and other cubic channels", "design": {"channel": "Si3Ge", "host": "Nb", "guest": "Er", "share": 0.5, "nitrogen": 0}, "what": "one cell of amorphous ErNbO₄", "formula": "Er17Nb17O68", "method": "Quenched from the melt with the learned potential PET-MAD, which also gave the vibrations, and relaxed with its cell in r²SCAN (our DFT code). The gap with vibrations is from one snapshot, so its difference from the gap at rest is noisy. A gap is at Γ. It passes over one filled level for every 20 anions, and up to as many empty ones that are spread over fewer than ten atoms. The number of empty levels that are passed over is 1 in r²SCAN, 0 in HSE06, and in dielectric-dependent PBE0 0 at rest and 1 in the snapshot. So those four gaps may not all end on the same level. With no empty level passed over in each, and the same filled ones, the gaps would be 3.46, 4.52, 5.17 and 4.99 eV. Our DFT code is version 0.2.0, and VASP is version 6.6.1, in our patched build r10. PET-MAD gives forces in two ways, as the gradient of its energy and by a quicker direct prediction, which needn't agree with it. This cell was quenched with the gradient, and the glasses in the method's own check against measurements with the direct forces. The optical permittivity is from r²SCAN in VASP.", "check_against_measurements": {"summary": "This method failed its check, against internal photoemission from one group on 12 channels and photoemission from seven groups on silicon. Between channels, a change in the insulator's conduction edge over the channel's valence edge was 0.68 eV off (root mean square), where 0.5 was allowed and predicting no change gives 0.70. A change of insulator was 0.69 eV off for electrons, against 0.64, and 0.87 for holes, against 0.92. Without silica, both were about twice as far off as predicting no change. Against internal photoemission, the conduction edges of insulators other than silica lay 0.5 eV too low on silicon, on average, and 0.5 eV too high on germanium. Barriers for holes were 0.7 eV too high on average, and Al₂O₃'s and HfO₂'s on silicon 0.9 to 2.3 eV too high. Nine of the alloy channels weren't compared, SiGe among them. The channel's gap, which the barrier for electrons subtracts, is unchecked, as are the density, the permittivity and the bonds.", "properties": {}}, "known_limit": "Where our DFT code holds a lanthanide's 4f shell in the core, it uses pslibrary's PAW files with an added f projector. That projector was set by agreement with VASP, so a repeat in VASP isn't wholly independent.", "caveats": ["The learned potential treated Er as Y. DFT has Er with its 4f shell in the core, so the edges leave out any 4f levels.", "By our own rule, a cell is partly crystallised if its cations' strongest Bragg peak is over half a perfect crystal's. Glassy ones have 0.15 to 0.4 of it, and some lie between.", "The hybrid's gaps of these glasses can miss those of real films by about 2 eV either way. Silica's is 9.9 eV against a measured 8.9 (Afanas'ev and Stesmans, 2000)."], "quench_ps": 14.1, "partly_crystallised": false, "density_g_cm3": 6.553, "optical_permittivity_zz": 4.227, "gap_ev": {"r2scan": 3.611, "hse06": 4.524, "dielectric_dependent_pbe0": 5.169, "dielectric_dependent_pbe0_with_vibrations": 5.072}, "cations": {"Er": {"anions_around": 6.882, "median_bond_angstrom": 2.278}, "Nb": {"anions_around": 6.118, "median_bond_angstrom": 1.993}}, "largest_force_left_ev_angstrom": 0.045, "structure_from_learned_potential": {"lattice_angstrom": [[11.352, 0.0, 0.0], [0.0, 11.352, 0.0], [0.0, 0.0, 11.352]], "sites_fractional": [["Er", 0.2262, 0.9528, 0.0454], ["Er", 0.7978, 0.2508, 0.0225], ["O", 0.0358, 0.2041, 0.4193], ["O", 0.4423, 0.3204, 0.4564], ["Nb", 0.2236, 0.1425, 0.6755], ["O", 0.892, 0.8302, 0.3005], ["O", 0.6346, 0.7058, 0.5838], ["Nb", 0.9384, 0.9994, 0.019], ["O", 0.0281, 0.8797, 0.1157], ["O", 0.6463, 0.5502, 0.4004], ["Er", 0.4162, 0.1873, 0.9362], ["O", 0.5255, 0.42, 0.2675], ["O", 0.8766, 0.6864, 0.4887], ["Nb", 0.3804, 0.927, 0.7823], ["Nb", 0.2421, 0.6601, 0.4652], ["Er", 0.5297, 0.4809, 0.9591], ["O", 0.8656, 0.8721, 0.6446], ["O", 0.9059, 0.1234, 0.1372], ["O", 0.4026, 0.6191, 0.5538], ["O", 0.4913, 0.0171, 0.8653], ["Er", 0.7596, 0.5488, 0.5632], ["O", 0.5253, 0.8313, 0.0912], ["O", 0.5608, 0.4529, 0.5841], ["O", 0.6828, 0.8828, 0.4455], ["O", 0.282, 0.8079, 0.1722], ["O", 0.759, 0.334, 0.8301], ["O", 0.3631, 0.0753, 0.0919], ["O", 0.2647, 0.2644, 0.2638], ["Er", 0.6325, 0.077, 0.4256], ["O", 0.9598, 0.2305, 0.893], ["Nb", 0.0066, 0.5243, 0.3701], ["Nb", 0.9999, 0.5076, 0.0286], ["O", 0.0654, 0.0672, 0.653], ["Nb", 0.6143, 0.7225, 0.7448], ["Nb", 0.8436, 0.8485, 0.4831], ["O", 0.0959, 0.0962, 0.028], ["O", 0.7488, 0.6309, 0.7666], ["O", 0.1439, 0.5515, 0.0831], ["O", 0.0857, 0.4064, 0.2954], ["Nb", 0.4251, 0.7267, 0.1624], ["Nb", 0.8992, 0.3234, 0.7596], ["O", 0.447, 0.3373, 0.064], ["O", 0.5319, 0.1584, 0.2789], ["O", 0.3165, 0.3999, 0.6185], ["Nb", 0.5734, 0.2756, 0.1723], ["O", 0.6648, 0.4143, 0.0638], ["O", 0.4792, 0.386, 0.7848], ["O", 0.271, 0.3222, 0.9381], ["O", 0.7268, 0.2817, 0.2304], ["O", 0.9104, 0.4583, 0.6624], ["Er", 0.2709, 0.412, 0.1271], ["O", 0.6056, 0.1696, 0.0383], ["Er", 0.0839, 0.5523, 0.707], ["Nb", 0.4901, 0.2914, 0.6178], ["O", 0.718, 0.6749, 0.1752], ["O", 0.17, 0.0298, 0.254], ["Nb", 0.8588, 0.7446, 0.1608], ["O", 0.0145, 0.9257, 0.478], ["O", 0.412, 0.5824, 0.0802], ["Er", 0.0677, 0.1977, 0.2183], ["O", 0.1114, 0.6707, 0.355], ["O", 0.133, 0.2687, 0.7437], ["O", 0.8931, 0.4079, 0.1039], ["O", 0.2656, 0.5616, 0.7887], ["O", 0.1114, 0.5029, 0.5087], ["O", 0.2596, 0.9659, 0.6734], ["O", 0.2449, 0.0996, 0.864], ["Er", 0.4965, 0.8088, 0.4743], ["Nb", 0.9612, 0.1087, 0.5234], ["Er", 0.2267, 0.3472, 0.438], ["O", 0.0115, 0.7098, 0.7652], ["O", 0.466, 0.9885, 0.4239], ["O", 0.3052, 0.8441, 0.8937], ["O", 0.3194, 0.5151, 0.3729], ["O", 0.9317, 0.5974, 0.2288], ["O", 0.8843, 0.214, 0.632], ["O", 0.6095, 0.1925, 0.5818], ["O", 0.1745, 0.7065, 0.606], ["O", 0.2867, 0.8071, 0.4222], ["O", 0.8277, 0.0505, 0.4494], ["Er", 0.6344, 0.9664, 0.9912], ["Er", 0.8649, 0.7753, 0.8563], ["Er", 0.0714, 0.8683, 0.6765], ["Nb", 0.4926, 0.4906, 0.4149], ["O", 0.8628, 0.4567, 0.4091], ["O", 0.0105, 0.4536, 0.8713], ["O", 0.8104, 0.8653, 0.0447], ["O", 0.7973, 0.0609, 0.9467], ["O", 0.9951, 0.9303, 0.8747], ["O", 0.6726, 0.8444, 0.8389], ["Er", 0.0989, 0.8612, 0.3019], ["Er", 0.3486, 0.0881, 0.2922], ["O", 0.9152, 0.6557, 0.0087], ["O", 0.3955, 0.1808, 0.7094], ["Er", 0.7501, 0.4843, 0.2348], ["O", 0.4752, 0.6887, 0.3158], ["Nb", 0.1332, 0.2315, 0.923], ["Nb", 0.3898, 0.5198, 0.7033], ["O", 0.4725, 0.8338, 0.6837], ["O", 0.1003, 0.3201, 0.0678], ["O", 0.5026, 0.6195, 0.8132], ["O", 0.2518, 0.1699, 0.5197]]}, "structure_after_r2scan": {"lattice_angstrom": [[11.678, 0.171, 0.125], [0.171, 10.773, 0.199], [0.125, 0.199, 11.107]], "sites_fractional": [["Er", 0.2416, 0.9305, 0.0708], ["Er", 0.7996, 0.2397, 0.054], ["O", 0.0024, 0.204, 0.4139], ["O", 0.436, 0.3305, 0.4513], ["Nb", 0.2147, 0.1488, 0.6535], ["O", 0.8669, 0.8422, 0.2938], ["O", 0.6354, 0.7024, 0.5872], ["Nb", 0.953, 0.9985, 0.0041], ["O", 0.0282, 0.8682, 0.1082], ["O", 0.6603, 0.5081, 0.4145], ["Er", 0.4201, 0.1994, 0.9453], ["O", 0.5165, 0.4445, 0.2614], ["O", 0.87, 0.6788, 0.4861], ["Nb", 0.3779, 0.9588, 0.7745], ["Nb", 0.2409, 0.6761, 0.4563], ["Er", 0.5976, 0.4696, 0.922], ["O", 0.823, 0.863, 0.655], ["O", 0.9304, 0.1082, 0.1449], ["O", 0.387, 0.6058, 0.56], ["O", 0.4953, 0.0333, 0.8604], ["Er", 0.7609, 0.5391, 0.5726], ["O", 0.5815, 0.8799, 0.1385], ["O", 0.5439, 0.4495, 0.594], ["O", 0.6676, 0.8853, 0.433], ["O", 0.3601, 0.7845, 0.1494], ["O", 0.7617, 0.3457, 0.8608], ["O", 0.3529, 0.0765, 0.0922], ["O", 0.2622, 0.2735, 0.2556], ["Er", 0.6312, 0.0897, 0.3887], ["O", 0.9616, 0.2174, 0.9132], ["Nb", 0.0054, 0.5325, 0.3841], ["Nb", 0.0011, 0.4964, 0.0462], ["O", 0.0603, 0.0768, 0.64], ["Nb", 0.595, 0.7189, 0.7492], ["Nb", 0.8159, 0.849, 0.4924], ["O", 0.1147, 0.0754, 0.9941], ["O", 0.7167, 0.6021, 0.7899], ["O", 0.1385, 0.5607, 0.0796], ["O", 0.0895, 0.4168, 0.3004], ["Nb", 0.5102, 0.7306, 0.1644], ["Nb", 0.8974, 0.3186, 0.7801], ["O", 0.4554, 0.3729, 0.0461], ["O", 0.5032, 0.1736, 0.2607], ["O", 0.3075, 0.3598, 0.634], ["Nb", 0.5626, 0.3014, 0.1691], ["O", 0.6838, 0.4128, 0.0827], ["O", 0.4809, 0.3429, 0.7841], ["O", 0.2708, 0.3319, 0.9368], ["O", 0.7092, 0.2562, 0.2538], ["O", 0.9101, 0.4597, 0.6772], ["Er", 0.2693, 0.4167, 0.1133], ["O", 0.6034, 0.1829, 0.0328], ["Er", 0.0839, 0.5434, 0.7093], ["Nb", 0.4884, 0.2689, 0.6097], ["O", 0.7124, 0.6631, 0.1965], ["O", 0.1663, 0.0231, 0.2508], ["Nb", 0.8441, 0.7418, 0.1606], ["O", 0.9869, 0.9219, 0.4925], ["O", 0.5403, 0.6318, 0.0358], ["Er", 0.0683, 0.2087, 0.2261], ["O", 0.103, 0.6954, 0.3589], ["O", 0.11, 0.2772, 0.7389], ["O", 0.9079, 0.38, 0.1376], ["O", 0.255, 0.5507, 0.7882], ["O", 0.1143, 0.5022, 0.5142], ["O", 0.2422, 0.9662, 0.6689], ["O", 0.2667, 0.1304, 0.832], ["Er", 0.4922, 0.8249, 0.4816], ["Nb", 0.9352, 0.1129, 0.5305], ["Er", 0.2407, 0.3651, 0.4286], ["O", 0.9935, 0.7017, 0.753], ["O", 0.4669, 0.0077, 0.4228], ["O", 0.307, 0.8725, 0.8937], ["O", 0.3158, 0.5376, 0.3634], ["O", 0.9332, 0.5963, 0.2297], ["O", 0.8632, 0.2127, 0.6532], ["O", 0.616, 0.1889, 0.5564], ["O", 0.1728, 0.7119, 0.6054], ["O", 0.3044, 0.8215, 0.4163], ["O", 0.8096, 0.0483, 0.4553], ["Er", 0.6406, 0.982, 0.981], ["Er", 0.8491, 0.7646, 0.8494], ["Er", 0.0691, 0.8682, 0.6768], ["Nb", 0.4983, 0.5072, 0.4226], ["O", 0.876, 0.445, 0.4251], ["O", 0.0155, 0.4424, 0.8835], ["O", 0.8152, 0.8581, 0.0305], ["O", 0.8026, 0.0682, 0.9569], ["O", 0.9811, 0.923, 0.8536], ["O", 0.6594, 0.8365, 0.8438], ["Er", 0.049, 0.8829, 0.3052], ["Er", 0.339, 0.0885, 0.2993], ["O", 0.8977, 0.6355, 0.0075], ["O", 0.3973, 0.1278, 0.6546], ["Er", 0.7644, 0.4638, 0.2542], ["O", 0.5053, 0.6807, 0.3421], ["Nb", 0.1384, 0.2374, 0.9125], ["Nb", 0.3797, 0.4963, 0.7096], ["O", 0.4684, 0.8426, 0.6845], ["O", 0.1077, 0.3206, 0.0688], ["O", 0.4862, 0.5988, 0.8031], ["O", 0.2355, 0.1695, 0.4893]]}, "run_times": ["r²SCAN and HSE06 on the channel's crystal in our DFT code (8 atoms): 120 s on 16 vCPUs (Intel Xeon).", "melt and quench of the insulator on the channel with PET-MAD, 10 runs (218 atoms): 620 to 1,267 s each on 16 vCPUs (AMD EPYC, Intel Xeon).", "r²SCAN relaxation of the stack in our DFT code, 10 runs (218 atoms): 246 to 762 s each on 16 vCPUs (AMD EPYC, Intel Xeon).", "melt, quench and vibrations of the glass with PET-MAD, on its energy's gradient, 6 runs (102 atoms): 3,165 to 3,286 s each on 4 vCPUs (AMD EPYC).", "r²SCAN relaxation of the glass in our DFT code, 6 runs (102 atoms): 200 to 602 s each on 16 vCPUs (AMD EPYC).", "levels of the glass in our DFT code, once with HSE06 and twice with dielectric-dependent PBE0, 6 runs (102 atoms): 244 to 288 s each on 16 vCPUs (AMD EPYC)."]}